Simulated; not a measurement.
{"formula": "La3NiGa3Ge2", "space_group": "P-62m", "property": "plasma frequency and Fermi velocity", "method": {"name": "r²SCAN", "program": "The DFT code and BoltzTraP2 26.3.1", "known_error": "In our tests on 28 metals, its plasma frequencies missed the measured ones by 13% in the median and were mostly too high, most of all in the magnets Fe and FeSn, at 1.7 and 2.6 times the measured."}, "notes": ["BoltzTraP2 interpolated the bands from 231 irreducible k-points. The sums over the Fermi surface are at 300 K, without spin–orbit coupling. The plasma frequency is Drude's, unscreened. All electrons are taken to have one mean free path λ, which isn't calculated. Correlations that make electrons heavier are left out."], "values": {"plasma_frequency_eV": 2.89, "rms_fermi_velocity_1e5_m_per_s": 3.8, "resistivity_times_mean_free_path_1e-16_ohm_m2": 23.7, "lowest_plasma_frequency_eV": 2.85, "highest_plasma_frequency_eV": 2.97, "resistivity_times_mean_free_path_along_best_axis_1e-16_ohm_m2": 20.9, "resistivity_times_mean_free_path_along_worst_axis_1e-16_ohm_m2": 25.5}, "structure": {"cell": {"a": 7.3, "c": 4.329}, "sites": [["La", "3f", 0.3969, 0, 0], ["Ni", "1a", 0, 0, 0], ["Ga", "3g", 0.7824, 0, 0.5], ["Ge", "2d", "1/3", "2/3", 0.5]], "relaxed_in": "r²SCAN", "starting_structure": "a calculated one from the Alexandria database"}, "ground_state": {"method": "r²SCAN", "program": "dft", "energy_above_hull_meV_per_atom": 107, "magnetic_order": "none"}, "notes_on_the_results": {"notes": ["The plasma frequency is 2.85 eV in the ab plane and 2.97 along c, with a root mean square of 2.89. On their own k-mesh, these sums have 0.49 states per eV and atom at the Fermi level.", "The resistivity times λ is 25.5 × 10⁻¹⁶ Ω m² in the ab plane and 20.9 along c, with a harmonic mean of 23.7."]}, "run_times": {"this_property": ["r²SCAN single point with band energies, 2 runs (9 atoms, 324 k-points): 21 s (bands at 48 k-points) and 46 s (bands at 96 k-points) on 4 vCPUs (Intel Xeon).", "r²SCAN single point with band energies, 3 runs (9 atoms, 324 k-points): from 18 s (bands at 231 k-points) to 26 s (bands at 320 k-points) on 16 vCPUs (AMD EPYC), summing to 68 s.", "BoltzTraP2, band interpolation and Boltzmann transport, 3 runs (9 atoms, 5 bands): from 3 s (48 irreducible k-points) to 3 s (231 irreducible k-points) on 4 vCPUs (AMD EPYC), summing to 9 s.", "Together these used 23 vCPU-minutes."]}}